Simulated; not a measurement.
{"material": "amorphous Zr₀.₇La₀.₃O₁.₈₅ on In₂AsP", "family": "amorphous insulators on silicon, germanium and other cubic channels", "design": {"channel": "In2AsP", "host": "Zr", "guest": "La", "share": 0.3, "nitrogen": 0}, "what": "one periodic stack of amorphous Zr₀.₇La₀.₃O₁.₈₅ and In₂AsP(001), with two interfaces", "formula": "In48La14Zr33As20O99P20", "method": "A stack is periodic, with two abrupt interfaces on In₂AsP(001), and has no native oxide, interlayer, hydrogen or fixed charge. Both of the channel's faces end in In. The insulator has just enough extra anions to take the electrons of the faces' cut bonds. The channel is an unstrained, ordered cell of eight atoms, and not a random alloy. The insulator was melted and quenched between the faces by the learned potential PET-MAD, with every mass set to 25 u, under restraints that keep the channel whole, its back bonds free of anions, the anions apart and the film unpolarised. Then r²SCAN relaxed it for up to about eight steps at one k-point, with the channel's inner planes held, and lined up the two sides by the potentials at their atoms. The insulator's edges are medians over 6 cells of the glass alone, which PET-MAD quenched and r²SCAN relaxed. They are from PBE0 with 1/ε∞ of exact exchange, in one snapshot of PET-MAD's zero-point and 300 K vibrations. The channel's edges are HSE06's at r²SCAN's lattice, with the valence edge raised as spin–orbit coupling raises r²SCAN's. The code is our DFT code, but for the channel's lattice and spin–orbit shift and the glass's ε∞, which are VASP's.", "check_against_measurements": {"summary": "This method failed its check, against internal photoemission from one group on 12 channels and photoemission from seven groups on silicon. Between channels, a change in the insulator's conduction edge over the channel's valence edge was 0.68 eV off (root mean square), where 0.5 was allowed and predicting no change gives 0.70. A change of insulator was 0.69 eV off for electrons, against 0.64, and 0.87 for holes, against 0.92. Without silica, both were about twice as far off as predicting no change. Against internal photoemission, the conduction edges of insulators other than silica lay 0.5 eV too low on silicon, on average, and 0.5 eV too high on germanium. Barriers for holes were 0.7 eV too high on average, and Al₂O₃'s and HfO₂'s on silicon 0.9 to 2.3 eV too high. Nine of the alloy channels weren't compared, SiGe among them. The channel's gap, which the barrier for electrons subtracts, is unchecked, as are the density, the permittivity and the bonds.", "properties": {}}, "caveats": ["The potential feels no long-range field, and it sets where the ions near the interface end up, and so the interface's dipole. Melting eight pairs again in r²SCAN moved their mean barriers by up to 0.7 eV, and the standard errors leave that out.", "A stack has a gap if r²SCAN gives it over 0.3 eV at its one k-point. The others are averaged in, and the mean is unsound if they are the majority.", "By our own rule, a cell is partly crystallised if its cations' strongest Bragg peak is over half a perfect crystal's. Glassy ones have 0.15 to 0.4 of it, and some lie between.", "The hybrid's gaps of these glasses can miss those of real films by about 2 eV either way. Silica's is 9.9 eV against a measured 8.9 (Afanas'ev and Stesmans, 2000)."], "this_stack": {"electron_barrier_ev": 2.96, "hole_barrier_ev": 2.023, "r2scan_gap_at_one_k_point_ev": 1.486}, "mean_of_all_stacks": {"electron_barrier_ev": 2.724, "hole_barrier_ev": 2.262, "percent_with_a_gap": 100.0}, "partly_crystallised": false, "strongest_bragg_peak_of_the_cations": 0.256, "mean_atom_of_the_channel_faces": {"bonds_to_insulator_anions": 2.438, "bonds_to_insulator_cations": 0.0, "bonds_along_the_face": 0.0, "share_with_under_four_bonds": 0.062}, "largest_force_left_ev_angstrom": 0.098, "quench_ps": 13.8, "structure_from_learned_potential": {"lattice_angstrom": [[12.012, 0.0, 0.0], [0.0, 12.012, 0.0], [0.0, 0.0, 32.422]], "sites_fractional": [["In", 0.0134, 0.9801, 0.4506], ["In", 0.2455, 0.2406, 0.4747], ["In", 0.9873, 0.4918, 0.4581], ["In", 0.2727, 0.7374, 0.467], ["In", 0.4762, 0.9828, 0.4709], ["In", 0.764, 0.2501, 0.4572], ["In", 0.4996, 0.4637, 0.4704], ["In", 0.7565, 0.7806, 0.4663], ["P", 0.1261, 0.3667, 0.4207], ["As", 0.3728, 0.126, 0.422], ["P", 0.1433, 0.8528, 0.4138], ["As", 0.397, 0.6134, 0.4191], ["P", 0.6248, 0.3645, 0.4176], ["As", 0.8813, 0.1163, 0.4122], ["P", 0.6187, 0.8831, 0.4205], ["As", 0.8628, 0.6324, 0.4167], ["In", 0.0089, 0.2525, 0.3696], ["In", 0.2484, 0.0007, 0.3714], ["In", 0.0025, 0.7458, 0.3697], ["In", 0.2479, 0.5, 0.3735], ["In", 0.4993, 0.2443, 0.3709], ["In", 0.7397, 0.9964, 0.3696], ["In", 0.508, 0.7506, 0.3713], ["In", 0.7421, 0.4989, 0.3706], ["P", 0.125, 0.125, 0.3242], ["As", 0.375, 0.375, 0.3242], ["P", 0.125, 0.625, 0.3242], ["As", 0.375, 0.875, 0.3242], ["P", 0.625, 0.125, 0.3242], ["As", 0.875, 0.375, 0.3242], ["P", 0.625, 0.625, 0.3242], ["As", 0.875, 0.875, 0.3242], ["In", 0.004, 0.0, 0.2779], ["In", 0.246, 0.25, 0.2779], ["In", 0.004, 0.5, 0.2779], ["In", 0.246, 0.75, 0.2779], ["In", 0.504, 0.0, 0.2779], ["In", 0.746, 0.25, 0.2779], ["In", 0.504, 0.5, 0.2779], ["In", 0.746, 0.75, 0.2779], ["P", 0.125, 0.375, 0.2315], ["As", 0.375, 0.125, 0.2315], ["P", 0.125, 0.875, 0.2315], ["As", 0.375, 0.625, 0.2315], ["P", 0.625, 0.375, 0.2315], ["As", 0.875, 0.125, 0.2315], ["P", 0.625, 0.875, 0.2315], ["As", 0.875, 0.625, 0.2315], ["In", 0.004, 0.25, 0.1852], ["In", 0.246, 0.0, 0.1852], ["In", 0.004, 0.75, 0.1852], ["In", 0.246, 0.5, 0.1852], ["In", 0.504, 0.25, 0.1852], ["In", 0.746, 0.0, 0.1852], ["In", 0.504, 0.75, 0.1852], ["In", 0.746, 0.5, 0.1852], ["P", 0.125, 0.125, 0.1389], ["As", 0.375, 0.375, 0.1389], ["P", 0.125, 0.625, 0.1389], ["As", 0.375, 0.875, 0.1389], ["P", 0.625, 0.125, 0.1389], ["As", 0.875, 0.375, 0.1389], ["P", 0.625, 0.625, 0.1389], ["As", 0.875, 0.875, 0.1389], ["In", 0.9988, 0.0097, 0.0905], ["In", 0.2435, 0.2487, 0.0932], ["In", 0.0002, 0.5024, 0.0911], ["In", 0.2432, 0.751, 0.0923], ["In", 0.5098, 0.9986, 0.0926], ["In", 0.7422, 0.2554, 0.0916], ["In", 0.5027, 0.5045, 0.0946], ["In", 0.7531, 0.7453, 0.0936], ["P", 0.1083, 0.3569, 0.0467], ["As", 0.3942, 0.1474, 0.0473], ["P", 0.1371, 0.8908, 0.0431], ["As", 0.3753, 0.6249, 0.0474], ["P", 0.6304, 0.3995, 0.0432], ["As", 0.8619, 0.1311, 0.0424], ["P", 0.6228, 0.8601, 0.0485], ["As", 0.9024, 0.654, 0.0432], ["In", 0.9809, 0.2494, 0.988], ["In", 0.3013, 0.9864, 0.0068], ["In", 0.0154, 0.8321, 0.9835], ["In", 0.2491, 0.4758, 0.0123], ["In", 0.4811, 0.3096, 0.9988], ["In", 0.7325, 0.9863, 0.0018], ["In", 0.5065, 0.7349, 0.9956], ["In", 0.7349, 0.5634, 0.0081], ["O", 0.7048, 0.8843, 0.7965], ["O", 0.4912, 0.2501, 0.5637], ["O", 0.7987, 0.5847, 0.5755], ["O", 0.3074, 0.1289, 0.5292], ["O", 0.0076, 0.2767, 0.6588], ["O", 0.7711, 0.1642, 0.5117], ["Zr", 0.619, 0.2294, 0.7889], ["La", 0.9955, 0.2121, 0.5301], ["Zr", 0.2365, 0.5594, 0.8334], ["O", 0.9986, 0.394, 0.9516], ["O", 0.5283, 0.3036, 0.8485], ["O", 0.0829, 0.0549, 0.5652], ["O", 0.9402, 0.4773, 0.6405], ["Zr", 0.7877, 0.4589, 0.5367], ["O", 0.5208, 0.6656, 0.8449], ["O", 0.3074, 0.3091, 0.7231], ["O", 0.5883, 0.7711, 0.6062], ["Zr", 0.0506, 0.5398, 0.9308], ["O", 0.6301, 0.0459, 0.9547], ["La", 0.6869, 0.244, 0.9013], ["O", 0.3561, 0.4068, 0.9663], ["O", 0.7035, 0.087, 0.7621], ["La", 0.9349, 0.6813, 0.6893], ["O", 0.7555, 0.7339, 0.725], ["O", 0.1559, 0.4778, 0.8868], ["Zr", 0.3516, 0.5459, 0.6274], ["O", 0.5094, 0.7485, 0.7453], ["O", 0.7791, 0.9333, 0.5847], ["Zr", 0.0687, 0.4279, 0.6785], ["O", 0.0844, 0.6145, 0.8165], ["Zr", 0.5556, 0.3951, 0.5835], ["O", 0.0709, 0.2434, 0.814], ["O", 0.7333, 0.5968, 0.8013], ["O", 0.4308, 0.8874, 0.981], ["O", 0.2199, 0.9985, 0.8572], ["O", 0.7897, 0.7157, 0.6418], ["La", 0.5531, 0.9687, 0.749], ["O", 0.2597, 0.7006, 0.7853], ["La", 0.443, 0.7998, 0.558], ["O", 0.8572, 0.1886, 0.9356], ["O", 0.5202, 0.5363, 0.6128], ["O", 0.4024, 0.0607, 0.7004], ["Zr", 0.2135, 0.9876, 0.5353], ["O", 0.615, 0.4105, 0.7891], ["Zr", 0.791, 0.021, 0.8155], ["O", 0.6679, 0.4864, 0.702], ["Zr", 0.7435, 0.7664, 0.5838], ["O", 0.1124, 0.557, 0.7205], ["O", 0.9752, 0.031, 0.6837], ["O", 0.3413, 0.8851, 0.494], ["O", 0.1779, 0.3169, 0.5325], ["Zr", 0.1709, 0.0592, 0.914], ["O", 0.2275, 0.4588, 0.6584], ["O", 0.9225, 0.8443, 0.4817], ["O", 0.5484, 0.9777, 0.5285], ["O", 0.3773, 0.4645, 0.8741], ["O", 0.9426, 0.5717, 0.8833], ["Zr", 0.4007, 0.2141, 0.6837], ["O", 0.1123, 0.1293, 0.7444], ["O", 0.7591, 0.6955, 0.8769], ["La", 0.9221, 0.1799, 0.7242], ["La", 0.1479, 0.9664, 0.7039], ["O", 0.7183, 0.1655, 0.8362], ["O", 0.7746, 0.2435, 0.6642], ["La", 0.3053, 0.5214, 0.7304], ["O", 0.5302, 0.2622, 0.9417], ["O", 0.0583, 0.1164, 0.9583], ["La", 0.9521, 0.9926, 0.6142], ["O", 0.1378, 0.6148, 0.4807], ["O", 0.1424, 0.8185, 0.5305], ["Zr", 0.3724, 0.0389, 0.8289], ["Zr", 0.2497, 0.5075, 0.5253], ["O", 0.8272, 0.9696, 0.8763], ["Zr", 0.6471, 0.3229, 0.6898], ["La", 0.6715, 0.0903, 0.5608], ["Zr", 0.4941, 0.9795, 0.9316], ["O", 0.4498, 0.0778, 0.8814], ["O", 0.1899, 0.435, 0.7899], ["O", 0.8881, 0.1705, 0.5884], ["La", 0.9285, 0.7806, 0.8851], ["O", 0.932, 0.3939, 0.5662], ["O", 0.3492, 0.4323, 0.5755], ["Zr", 0.5224, 0.4748, 0.836], ["O", 0.0561, 0.3456, 0.735], ["La", 0.3769, 0.2765, 0.8994], ["Zr", 0.9171, 0.0384, 0.9225], ["Zr", 0.7952, 0.7451, 0.7831], ["Zr", 0.1546, 0.7664, 0.5967], ["O", 0.9013, 0.4888, 0.7216], ["Zr", 0.0224, 0.501, 0.7716], ["O", 0.2757, 0.6687, 0.8776], ["O", 0.8225, 0.3673, 0.8799], ["O", 0.0556, 0.918, 0.9247], ["O", 0.8633, 0.3766, 0.485], ["O", 0.3167, 0.0441, 0.9457], ["Zr", 0.7624, 0.4702, 0.7569], ["O", 0.0205, 0.0933, 0.8732], ["O", 0.9328, 0.0611, 0.7895], ["O", 0.9439, 0.6641, 0.7631], ["O", 0.8862, 0.4471, 0.8047], ["O", 0.3975, 0.5431, 0.7972], ["O", 0.656, 0.6641, 0.9666], ["Zr", 0.8023, 0.5191, 0.8573], ["O", 0.1958, 0.5786, 0.9631], ["O", 0.6372, 0.5082, 0.8815], ["La", 0.0159, 0.2979, 0.878], ["O", 0.1073, 0.883, 0.6343], ["O", 0.5572, 0.8473, 0.9058], ["Zr", 0.4292, 0.7287, 0.7962], ["O", 0.968, 0.7438, 0.5695], ["O", 0.0654, 0.6531, 0.6328], ["O", 0.1126, 0.0917, 0.485], ["O", 0.196, 0.219, 0.8986], ["O", 0.349, 0.6379, 0.5201], ["O", 0.6108, 0.455, 0.524], ["O", 0.9378, 0.8216, 0.814], ["O", 0.1415, 0.9279, 0.7815], ["O", 0.4172, 0.5904, 0.6815], ["Zr", 0.324, 0.2555, 0.571], ["O", 0.3077, 0.6932, 0.6066], ["Zr", 0.6031, 0.6879, 0.8999], ["Zr", 0.3252, 0.5671, 0.9218], ["O", 0.6978, 0.7464, 0.5233], ["O", 0.2675, 0.1498, 0.8029], ["Zr", 0.9735, 0.5703, 0.5877], ["O", 0.4565, 0.6497, 0.9388], ["O", 0.7203, 0.3616, 0.5877], ["O", 0.131, 0.5736, 0.5623], ["O", 0.7519, 0.3026, 0.7463], ["O", 0.5246, 0.3122, 0.6467], ["O", 0.8663, 0.9207, 0.9671], ["Zr", 0.0156, 0.7239, 0.5095], ["La", 0.6108, 0.6654, 0.6737], ["O", 0.2902, 0.9038, 0.5797], ["O", 0.0734, 0.7987, 0.7206], ["O", 0.3478, 0.3956, 0.4887], ["O", 0.5415, 0.2414, 0.7254], ["Zr", 0.0848, 0.7685, 0.7805], ["O", 0.4982, 0.1086, 0.7933], ["O", 0.9947, 0.694, 0.9476], ["Zr", 0.8776, 0.3116, 0.6212], ["Zr", 0.0966, 0.0685, 0.8133], ["Zr", 0.1887, 0.2678, 0.7669], ["O", 0.9313, 0.5726, 0.5149], ["O", 0.312, 0.2104, 0.6284], ["O", 0.4245, 0.8976, 0.8029]]}, "structure_after_r2scan": {"lattice_angstrom": [[12.012, 0.0, 0.0], [0.0, 12.012, 0.0], [0.0, 0.0, 32.422]], "sites_fractional": [["In", 0.0046, 0.9808, 0.4493], ["In", 0.2369, 0.2371, 0.4733], ["In", 0.9801, 0.49, 0.4604], ["In", 0.2604, 0.7359, 0.4708], ["In", 0.4699, 0.9818, 0.4715], ["In", 0.7567, 0.2547, 0.4581], ["In", 0.4927, 0.4655, 0.4723], ["In", 0.7473, 0.7807, 0.4681], ["P", 0.1199, 0.3672, 0.4208], ["As", 0.3696, 0.1252, 0.422], ["P", 0.138, 0.8529, 0.4139], ["As", 0.3895, 0.6158, 0.4213], ["P", 0.6177, 0.3673, 0.4179], ["As", 0.8746, 0.1204, 0.4124], ["P", 0.6136, 0.8827, 0.4205], ["As", 0.8588, 0.6329, 0.4181], ["In", 0.0068, 0.2508, 0.3699], ["In", 0.2468, 0.9988, 0.3719], ["In", 0.9996, 0.7436, 0.3702], ["In", 0.246, 0.4991, 0.3747], ["In", 0.4973, 0.2425, 0.3713], ["In", 0.7378, 0.995, 0.3702], ["In", 0.504, 0.7472, 0.3722], ["In", 0.741, 0.4978, 0.3715], ["P", 0.125, 0.125, 0.3242], ["As", 0.375, 0.375, 0.3242], ["P", 0.125, 0.625, 0.3242], ["As", 0.375, 0.875, 0.3242], ["P", 0.625, 0.125, 0.3242], ["As", 0.875, 0.375, 0.3242], ["P", 0.625, 0.625, 0.3242], ["As", 0.875, 0.875, 0.3242], ["In", 0.004, 0.0, 0.2779], ["In", 0.246, 0.25, 0.2779], ["In", 0.004, 0.5, 0.2779], ["In", 0.246, 0.75, 0.2779], ["In", 0.504, 0.0, 0.2779], ["In", 0.746, 0.25, 0.2779], ["In", 0.504, 0.5, 0.2779], ["In", 0.746, 0.75, 0.2779], ["P", 0.125, 0.375, 0.2315], ["As", 0.375, 0.125, 0.2315], ["P", 0.125, 0.875, 0.2315], ["As", 0.375, 0.625, 0.2315], ["P", 0.625, 0.375, 0.2315], ["As", 0.875, 0.125, 0.2315], ["P", 0.625, 0.875, 0.2315], ["As", 0.875, 0.625, 0.2315], ["In", 0.004, 0.25, 0.1852], ["In", 0.246, 0.0, 0.1852], ["In", 0.004, 0.75, 0.1852], ["In", 0.246, 0.5, 0.1852], ["In", 0.504, 0.25, 0.1852], ["In", 0.746, 0.0, 0.1852], ["In", 0.504, 0.75, 0.1852], ["In", 0.746, 0.5, 0.1852], ["P", 0.125, 0.125, 0.1389], ["As", 0.375, 0.375, 0.1389], ["P", 0.125, 0.625, 0.1389], ["As", 0.375, 0.875, 0.1389], ["P", 0.625, 0.125, 0.1389], ["As", 0.875, 0.375, 0.1389], ["P", 0.625, 0.625, 0.1389], ["As", 0.875, 0.875, 0.1389], ["In", 0.9983, 0.0095, 0.0904], ["In", 0.2441, 0.2482, 0.0924], ["In", 0.0006, 0.5021, 0.0903], ["In", 0.2451, 0.7483, 0.0916], ["In", 0.5095, 0.9989, 0.092], ["In", 0.7419, 0.2553, 0.0909], ["In", 0.5032, 0.5043, 0.0932], ["In", 0.7531, 0.7445, 0.0927], ["P", 0.1067, 0.3545, 0.0459], ["As", 0.3957, 0.1478, 0.046], ["P", 0.1353, 0.8887, 0.0435], ["As", 0.3744, 0.6221, 0.0452], ["P", 0.6311, 0.3997, 0.041], ["As", 0.8591, 0.1268, 0.0422], ["P", 0.6182, 0.8555, 0.0479], ["As", 0.9024, 0.6541, 0.042], ["In", 0.9747, 0.2471, 0.9877], ["In", 0.2999, 0.9836, 0.0074], ["In", 0.015, 0.8313, 0.983], ["In", 0.2474, 0.472, 0.0098], ["In", 0.4814, 0.3093, 0.9958], ["In", 0.7294, 0.9812, 0.0013], ["In", 0.5059, 0.731, 0.9922], ["In", 0.7353, 0.5658, 0.0043], ["O", 0.6957, 0.8659, 0.7909], ["O", 0.4864, 0.2444, 0.563], ["O", 0.7955, 0.5908, 0.5789], ["O", 0.3011, 0.1227, 0.5269], ["O", 0.9883, 0.2719, 0.66], ["O", 0.7679, 0.1631, 0.5112], ["Zr", 0.6046, 0.2245, 0.7874], ["La", 0.9845, 0.2105, 0.5303], ["Zr", 0.227, 0.5572, 0.8315], ["O", 0.9938, 0.3929, 0.952], ["O", 0.532, 0.3083, 0.845], ["O", 0.0689, 0.0448, 0.5625], ["O", 0.9303, 0.4767, 0.6412], ["Zr", 0.7775, 0.466, 0.5392], ["O", 0.507, 0.6736, 0.8403], ["O", 0.2923, 0.3016, 0.7224], ["O", 0.5698, 0.7695, 0.6066], ["Zr", 0.0437, 0.5376, 0.9299], ["O", 0.627, 0.0419, 0.9541], ["La", 0.6815, 0.218, 0.9005], ["O", 0.3566, 0.4064, 0.9639], ["O", 0.6869, 0.0752, 0.761], ["La", 0.9112, 0.6657, 0.6918], ["O", 0.7227, 0.6535, 0.7353], ["O", 0.1442, 0.4743, 0.8852], ["Zr", 0.3273, 0.5409, 0.6253], ["O", 0.4869, 0.757, 0.739], ["O", 0.7669, 0.9305, 0.588], ["Zr", 0.0519, 0.4201, 0.6801], ["O", 0.07, 0.6045, 0.8165], ["Zr", 0.5408, 0.3936, 0.5856], ["O", 0.0568, 0.2402, 0.8147], ["O", 0.6894, 0.5608, 0.8061], ["O", 0.428, 0.8839, 0.981], ["O", 0.2104, 0.9935, 0.8577], ["O", 0.7665, 0.725, 0.6478], ["La", 0.5229, 0.9786, 0.7433], ["O", 0.2417, 0.6963, 0.7837], ["La", 0.4263, 0.7937, 0.5593], ["O", 0.8518, 0.1826, 0.9382], ["O", 0.4989, 0.5361, 0.6126], ["O", 0.3606, 0.0502, 0.7008], ["Zr", 0.2024, 0.9858, 0.5321], ["O", 0.5751, 0.3999, 0.7759], ["Zr", 0.7742, 0.0081, 0.813], ["O", 0.6482, 0.4691, 0.6952], ["Zr", 0.7262, 0.765, 0.5878], ["O", 0.0911, 0.5503, 0.722], ["O", 0.9571, 0.029, 0.6856], ["O", 0.3374, 0.8843, 0.494], ["O", 0.1705, 0.3112, 0.5305], ["Zr", 0.1671, 0.0563, 0.9143], ["O", 0.2088, 0.4526, 0.6587], ["O", 0.9129, 0.8478, 0.4811], ["O", 0.5423, 0.9754, 0.5289], ["O", 0.3713, 0.4658, 0.8699], ["O", 0.9192, 0.5681, 0.8871], ["Zr", 0.3781, 0.2039, 0.6825], ["O", 0.0982, 0.1214, 0.747], ["O", 0.7425, 0.6991, 0.8628], ["La", 0.9042, 0.176, 0.7262], ["La", 0.129, 0.9589, 0.7077], ["O", 0.7031, 0.1552, 0.8331], ["O", 0.7568, 0.2296, 0.6609], ["La", 0.2859, 0.5142, 0.7295], ["O", 0.5247, 0.2536, 0.9394], ["O", 0.0551, 0.1152, 0.9586], ["La", 0.9398, 0.9962, 0.6166], ["O", 0.1276, 0.6043, 0.4833], ["O", 0.1415, 0.8122, 0.5228], ["Zr", 0.3603, 0.0347, 0.8295], ["Zr", 0.2391, 0.4981, 0.5238], ["O", 0.8144, 0.9753, 0.8767], ["Zr", 0.631, 0.3036, 0.6886], ["La", 0.6632, 0.089, 0.56], ["Zr", 0.4878, 0.9783, 0.9318], ["O", 0.4443, 0.0753, 0.881], ["O", 0.1789, 0.4277, 0.7904], ["O", 0.8789, 0.1706, 0.5882], ["La", 0.9051, 0.7769, 0.8885], ["O", 0.9199, 0.3921, 0.5672], ["O", 0.3418, 0.423, 0.5751], ["Zr", 0.5211, 0.478, 0.8287], ["O", 0.0423, 0.337, 0.7366], ["La", 0.3766, 0.2791, 0.8955], ["Zr", 0.9132, 0.0349, 0.9227], ["Zr", 0.7691, 0.7191, 0.7934], ["Zr", 0.1416, 0.7748, 0.598], ["O", 0.8858, 0.4742, 0.7219], ["Zr", 0.0026, 0.4887, 0.7732], ["O", 0.2642, 0.6653, 0.8767], ["O", 0.8098, 0.3533, 0.8815], ["O", 0.0504, 0.9169, 0.925], ["O", 0.8517, 0.3814, 0.4866], ["O", 0.311, 0.0362, 0.9461], ["Zr", 0.7341, 0.4749, 0.752], ["O", 0.0149, 0.0914, 0.8742], ["O", 0.9174, 0.0554, 0.7911], ["O", 0.9179, 0.6521, 0.7674], ["O", 0.8647, 0.442, 0.8049], ["O", 0.3865, 0.5457, 0.7941], ["O", 0.6563, 0.666, 0.9623], ["Zr", 0.787, 0.5015, 0.8588], ["O", 0.1919, 0.5738, 0.9612], ["O", 0.6223, 0.5115, 0.8815], ["La", 0.0131, 0.2933, 0.8793], ["O", 0.0984, 0.8888, 0.6366], ["O", 0.5496, 0.8471, 0.9047], ["Zr", 0.4108, 0.7303, 0.791], ["O", 0.9773, 0.7442, 0.5684], ["O", 0.0526, 0.658, 0.6335], ["O", 0.1063, 0.0906, 0.4834], ["O", 0.1965, 0.2152, 0.8982], ["O", 0.3397, 0.6308, 0.5211], ["O", 0.6022, 0.4569, 0.5255], ["O", 0.9164, 0.8083, 0.8181], ["O", 0.1184, 0.9172, 0.7843], ["O", 0.3924, 0.5855, 0.6798], ["Zr", 0.3189, 0.2484, 0.569], ["O", 0.2905, 0.6938, 0.6069], ["Zr", 0.5885, 0.6865, 0.8942], ["Zr", 0.3203, 0.5639, 0.9193], ["O", 0.6936, 0.7449, 0.5254], ["O", 0.2535, 0.1451, 0.8041], ["Zr", 0.9736, 0.5672, 0.5885], ["O", 0.4513, 0.65, 0.9355], ["O", 0.7083, 0.3676, 0.5893], ["O", 0.1316, 0.5428, 0.5678], ["O", 0.7317, 0.2953, 0.7441], ["O", 0.5046, 0.3076, 0.6459], ["O", 0.8608, 0.9129, 0.9661], ["Zr", 0.0042, 0.7248, 0.5079], ["La", 0.5845, 0.6533, 0.6761], ["O", 0.2719, 0.9019, 0.5783], ["O", 0.0435, 0.7901, 0.7227], ["O", 0.3429, 0.3896, 0.4885], ["O", 0.527, 0.2013, 0.719], ["Zr", 0.0595, 0.7577, 0.7821], ["O", 0.4793, 0.1101, 0.7931], ["O", 0.9937, 0.6934, 0.9471], ["Zr", 0.8619, 0.3112, 0.6214], ["Zr", 0.0833, 0.063, 0.814], ["Zr", 0.176, 0.262, 0.7682], ["O", 0.9251, 0.573, 0.5175], ["O", 0.2999, 0.1996, 0.6257], ["O", 0.4049, 0.8974, 0.7994]]}, "definitions": "The barrier for holes is the channel's valence edge less the insulator's, and that for electrons is the insulator's conduction edge less the channel's. By our own rule, the glass's valence edge passes over one filled level for every 20 anions, which in oxides usually puts it 0.2 to 0.7 eV under the highest, and with nitrogen can put it further. Its conduction edge passes over up to as many empty levels that are spread over fewer than ten atoms.", "run_times": ["r²SCAN and HSE06 on the channel's crystal in our DFT code (8 atoms): 118 s on 16 vCPUs (AMD EPYC).", "melt, quench and vibrations of the glass with PET-MAD, 6 runs (97 atoms): 1,274 to 2,112 s each on 4 vCPUs (AMD EPYC, Intel Xeon).", "r²SCAN relaxation of the glass in our DFT code, 6 runs (97 atoms): 145 to 419 s each on 16 vCPUs (AMD EPYC).", "levels of the glass in our DFT code, once with HSE06 and twice with dielectric-dependent PBE0, 6 runs (97 atoms): 240 to 477 s each on 16 vCPUs (AMD EPYC, Intel Xeon).", "melt and quench of the insulator on the channel with PET-MAD, 10 runs (234 atoms): 1,081 to 1,976 s each on 16 vCPUs (AMD EPYC).", "r²SCAN relaxation of the stack in our DFT code, 10 runs (234 atoms): 307 to 572 s each on 16 vCPUs (AMD EPYC, Intel Xeon)."]}